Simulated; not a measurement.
{"formula": "Bi4Mg(P2O7)4", "space_group": "P1", "property": "Bader charges", "method": {"name": "r²SCAN, with Bader's analysis of the density", "program": "our DFT code", "known_error": "In our tests on over 100 crystals, our DFT code's and VASP's mean charges of an element differed by 0.01 e in the median, and by about 0.3 e at most, in perchlorates, where our DFT code's match a calculation with all the electrons."}, "notes": ["Sites are numbered by element in the order of the structure's list, and are given only where an element's atoms differ by 0.05 e or more.", "A Bader charge is not an oxidation state: in a salt it's usually smaller, and in an alloy it also counts how the atoms share the space.", "Our own script averages the atoms' charges, and gives any maximum of the density on a bond between two like atoms of a non-metal or metalloid to those atoms.", "The values leave out spin–orbit coupling."], "caution": "The crystal's structure or ground state is in some doubt; see the notes after the results.", "structure": {"cell": {"a": 5.125, "b": 8.889, "c": 13.236, "alpha": 77.73, "beta": 88.97, "gamma": 87.98}, "sites": [["Bi", "1a", 0, 0, 0], ["Bi", "1a", 0.0227, 0.5669, 0.4938], ["Bi", "1a", 0.5448, 0.4863, 0.0368], ["Bi", "1a", 0.577, 1.017, 0.5319], ["Mg", "1a", 0.0449, 0.167, 0.7297], ["P", "1a", 0.0356, 0.6661, 0.8904], ["P", "1a", 0.0442, 0.2853, 0.1656], ["P", "1a", 0.0422, 0.2367, 0.4005], ["P", "1a", 0.0654, 0.8291, 0.6714], ["P", "1a", 0.4779, 0.81, 0.1278], ["P", "1a", 0.5101, 0.245, 0.8613], ["P", "1a", 0.5247, 0.7653, 0.3581], ["P", "1a", 0.532, 0.3642, 0.6476], ["O", "1a", 0.0311, 0.6814, 0.7706], ["O", "1a", 0.1009, 0.2197, 0.2817], ["O", "1a", 0.1026, 0.1595, 0.1095], ["O", "1a", 0.1543, 0.3893, 0.4076], ["O", "1a", 0.1873, 0.7997, 0.1156], ["O", "1a", 0.1849, 0.0961, 0.4646], ["O", "1a", 0.2081, 0.4312, 0.1285], ["O", "1a", 0.2394, 0.7281, 0.3785], ["O", "1a", 0.2893, 0.138, 0.8551], ["O", "1a", 0.3277, 0.6388, 0.9214], ["O", "1a", 0.3554, 0.837, 0.6512], ["O", "1a", 0.3703, 0.2256, 0.6421], ["O", "1a", 0.4468, 0.5137, 0.579], ["O", "1a", 0.4812, 0.3885, 0.7675], ["O", "1a", 0.4734, 0.3041, 0.9625], ["O", "1a", 0.5497, 0.8399, 0.2356], ["O", "1a", 0.5862, 0.9465, 0.0505], ["O", "1a", 0.61, 0.8964, 0.405], ["O", "1a", 0.6256, 0.6562, 0.1192], ["O", "1a", 0.7092, 0.6267, 0.3761], ["O", "1a", 0.7523, 0.3409, 0.1575], ["O", "1a", 0.7509, 0.2277, 0.417], ["O", "1a", 0.7789, 0.171, 0.854], ["O", "1a", 0.8242, 0.329, 0.64], ["O", "1a", 0.8837, 0.5189, 0.9377], ["O", "1a", 0.9096, 0.7851, 0.5866], ["O", "1a", 0.9158, 0.807, 0.9189], ["O", "1a", 0.9446, 0.9713, 0.7021]], "relaxed_in": "r²SCAN", "starting_structure": "a calculated one from the Materials Project"}, "values": {"mean_charges_e": {"Bi": 2.32, "Mg": 1.78, "P": 3.88, "O": -1.5}, "charges_of_unlike_sites_e": {"Bi1": 2.19, "Bi2": 2.17, "Bi3": 2.75, "Bi4": 2.17, "O1": -1.58, "O2": -1.58, "O3": -1.52, "O4": -1.49, "O5": -1.49, "O6": -1.5, "O7": -1.39, "O8": -1.48, "O9": -1.56, "O10": -1.39, "O11": -1.51, "O12": -1.59, "O13": -1.52, "O14": -1.6, "O15": -1.42, "O16": -1.59, "O17": -1.49, "O18": -1.49, "O19": -1.36, "O20": -1.49, "O21": -1.36, "O22": -1.51, "O23": -1.56, "O24": -1.6, "O25": -1.4, "O26": -1.52, "O27": -1.51, "O28": -1.6}, "mean_basin_volumes_Å3": {"Bi": 16.7, "Mg": 5.0, "P": 2.9, "O": 16.7}}, "ground_state": {"method": "r²SCAN", "program": "our DFT code", "energy_above_hull_meV_per_atom": 70, "magnetic_order": "none"}, "notes_on_the_results": {"notes": ["The basins leave out 4% of the cell, where the density is under 0.001 electrons per bohr³.", "The remaining notes are on the crystal's structure and ground state.", "Learned potentials relaxed some other structures of this formula and put them higher, and DFT didn't calculate them, so one may still be lower.", "The ground state's band edges weren't searched for again with spin–orbit coupling, so its gap with that may be too wide.", "In r²SCAN, a gap as narrow as this crystal's is often half the real one, or less."]}, "run_times": {"this_property": ["Our DFT code, r²SCAN single point with Bader charges (41 atoms, 80 k-points): 75 s on 16 vCPUs (AMD EPYC)."]}}